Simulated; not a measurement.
{"formula": "YScRuPt", "space_group": "F-43m", "property": "plasma frequency and Fermi velocity", "method": {"name": "r²SCAN", "program": "The DFT code and BoltzTraP2 26.3.1", "known_error": "In our tests on 28 metals, its plasma frequencies missed the measured ones by 13% in the median and were mostly too high, most of all in the magnets Fe and FeSn, at 1.7 and 2.6 times the measured."}, "notes": ["BoltzTraP2 interpolated the bands from 624 irreducible k-points. The sums over the Fermi surface are at 300 K, without spin–orbit coupling. The plasma frequency is Drude's, unscreened. All electrons are taken to have one mean free path λ, which isn't calculated. Correlations that make electrons heavier are left out."], "structure": {"cell": {"a": 6.669}, "sites": [["Y", "4a", 0, 0, 0], ["Sc", "4b", 0.5, 0.5, 0.5], ["Ru", "4c", 0.25, 0.25, 0.25], ["Pt", "4d", 0.75, 0.75, 0.75]], "relaxed_in": "r²SCAN", "starting_structure": "a calculated one from the Alexandria database"}, "values": {"plasma_frequency_eV": 4.36, "rms_fermi_velocity_1e5_m_per_s": 6.2, "resistivity_times_mean_free_path_1e-16_ohm_m2": 17.0}, "ground_state": {"method": "r²SCAN", "program": "dft", "energy_above_hull_meV_per_atom": 97, "magnetic_order": "none"}, "notes_on_the_results": {"notes": ["On their own k-mesh, these sums have 0.35 states per eV and atom at the Fermi level."]}, "run_times": {"this_property": ["r²SCAN single point with band energies, 7 runs (4 atoms, 9×9×9 k-mesh): from 7 s (bands at 45 k-points) to 23 s (bands at 320 k-points) on 4 vCPUs (Intel Xeon), summing to 2.0 min.", "BoltzTraP2, band interpolation and Boltzmann transport, 4 runs (4 atoms, 4 bands): from 10 s (104 irreducible k-points) to 15 s (624 irreducible k-points) on 4 vCPUs (AMD EPYC), summing to 46 s.", "Together these used 11 vCPU-minutes."]}}